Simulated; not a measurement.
{"formula": "Ti3NbGa", "space_group": "P2_1/m", "property": "relaxed structure and formation energy", "method": {"name": "r²SCAN", "program": "dft", "known_error": "On alloys and other crystals with few anions or none in our tests, it missed measured formation enthalpies by 0.05 eV per atom and volumes by 1.5% on average. Its competing phases and elements may have used any of our builds. Put on one zero, their energies agreed within 0.13 meV per atom in nine of ten, but about one magnetic run in fifty ended in another state."}, "notes": ["A learned potential took the relaxation's first steps, and DFT finished it. No distortion of lower symmetry was looked for, except any that an order of spins or orbitals brings, so the crystal may be unstable against one.", "The hull is built from a list of measured and predicted phases of these elements, in the same method. Most of those were relaxed by a learned potential and then loosely by DFT, which in a few left the potential's cell as it was.", "In our tests the cohesive energies of 22 transition metals missed by 0.4 eV per atom on average, and a compound carries its elements' errors in proportion.", "The states at the Fermi level are averaged over about 0.1 eV.", "A label such as Ti1 counts that element's sites, in the structure's order.", "The formation energy is relative to ω-Ti (lower in r²SCAN than its usual form), bcc Nb and α-Ga.", "Our list of phases has no other structure of this formula, so none was compared.", "r²SCAN can give a metal moments that are too large, or that the real one lacks, and can choose the wrong order."], "structure": {"cell": {"a": 5.252, "b": 4.622, "c": 7.215, "beta": 105.45}, "sites": [["Ti", "2e", 0.0238, 0.25, 0.3739], ["Ti", "2e", 0.6557, 0.25, 0.5769], ["Ti", "2e", 0.843, 0.25, 0.9724], ["Nb", "2e", 0.2655, 0.25, 0.7804], ["Ga", "2e", 0.4266, 0.25, 0.1903]], "relaxed_in": "r²SCAN", "before_relaxation": {"source": "a calculated one from the Alexandria database", "space_group": "P2_1/m", "cell": {"a": 5.155, "b": 4.709, "c": 7.29, "beta": 107.43}, "sites": [["Ti", "2e", 0.0279, 0.25, 0.3805], ["Ti", "2e", 0.6591, 0.25, 0.5858], ["Ti", "2e", 0.8352, 0.25, 0.9838], ["Nb", "2e", 0.2659, 0.25, 0.7833], ["Ga", "2e", 0.4253, 0.25, 0.1937]]}}, "values": {"formation_energy_eV_per_atom": -0.216, "energy_above_hull_meV_per_atom": 72, "cohesive_energy_eV_per_atom": 4.88, "band_gap_eV": 0.0, "states_at_fermi_level_per_eV_per_atom": 0.89, "unenhanced_sommerfeld_coefficient_mJ_per_K2_per_mol_of_atoms": 2.1, "density_g_per_cm3": 6.02, "volume_Å3_per_atom": 16.88, "magnetic_order": "ferromagnetic", "kind_of_order_is_decided_in_this_method": true, "net_moment_μB_per_formula_unit": 1.68, "dimensions_of_bonding": 3, "is_polar": false, "nearest_neighbours_Å": {"Ti–Ti": 2.72, "Ti–Ga": 2.73, "Nb–Ga": 2.8}, "neighbours": {"Ti1": "7 Ti at 2.72 to 3.25 Å, 2 Ga at 2.78 and 3.06 Å and 3 Nb (2 at 2.83 and 1 at 2.87 Å)", "Ti2": "7 Ti (6 at 2.72 to 2.88 and 1 at 3.25 Å), 3 Ga (1 at 2.73 and 2 at 2.96 Å) and 2 Nb at 2.82 and 3.15 Å", "Ti3": "4 Ti (1 at 2.76, 1 at 2.80 and 2 at 2.81 Å), 4 Ga (2 at 2.80, 1 at 3.01 and 1 at 3.05 Å) and 4 Nb (1 at 2.91, 1 at 2.98 and 2 at 3.06 Å) [anticuboctahedron]", "Nb": "3 Ga (2 at 2.80 and 1 at 2.85 Å) and 9 Ti at 2.82 to 3.15 Å", "Ga": "9 Ti at 2.73 to 3.06 Å and 3 Nb (2 at 2.80 and 1 at 2.85 Å) [anticuboctahedron]"}, "shortest_distances_of_other_pairs_Å": {"Ga–Ga": 3.82}, "lowest_mixture_of_other_formulas": [{"formula": "Ti2NbGa", "space_group": "Cmcm", "share_of_atoms": 0.8, "formation_energy_eV_per_atom": -0.36, "structure_is_by_analogy": true}, {"formula": "Ti", "share_of_atoms": 0.2}], "energy_above_that_mixture_meV_per_atom": 72}, "run_times": {"relaxation_and_ground_state": ["The learned potential PET-MAD, first guess at the structure, which DFT may not use (10 atoms): 10 s on 4 vCPUs (AMD EPYC).", "r²SCAN single point (10 atoms, 60 k-points, spin-polarised): 27 s on 4 vCPUs (Intel Xeon).", "r²SCAN single point, 3 runs (10 atoms, 200 k-points, spin-polarised, light settings): 12 s to 1.8 min each on 16 vCPUs, summing to 3.6 min.", "r²SCAN relaxation, 4 runs (spin-polarised): from 27 s (20 atoms, 120 k-points, 7 steps) to 2.1 min (10 atoms, 240 k-points, 10 steps) on 16 vCPUs, summing to 3.9 min.", "r²SCAN single point (10 atoms, 200 k-points, light settings): 11 s on 4 vCPUs (Intel Xeon).", "r²SCAN single point, 39 runs (spin-polarised): from 6 s (10 atoms, 200 k-points, light settings) to 44 s (20 atoms, 280 k-points) on 16 vCPUs, summing to 13 min.", "r²SCAN single point with band energies (10 atoms, 560 k-points, bands at 388 k-points, spin-polarised): 39 s on 16 vCPUs (Intel Xeon).", "Together these used 5.6 vCPU-hours."]}}